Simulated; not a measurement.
{"formula": "MgRhPdAl", "space_group": "F-43m", "property": "Bader charges", "method": {"name": "r²SCAN, with Bader's analysis of the density", "program": "our DFT code", "known_error": "In our tests on over 100 crystals, our DFT code's and VASP's mean charges of an element differed by 0.01 e in the median, and by about 0.3 e at most, in perchlorates, where our DFT code's match a calculation with all the electrons."}, "notes": ["A Bader charge is not an oxidation state: in a salt it's usually smaller, and in an alloy it also counts how the atoms share the space.", "Our own script averages the atoms' charges, and gives any maximum of the density on a bond between two like atoms of a non-metal or metalloid to those atoms.", "Electrons between the atoms, as in an electride, count as an atom's unless the density has a maximum there."], "structure": {"cell": {"a": 6.103}, "sites": [["Mg", "4a", 0, 0, 0], ["Rh", "4c", 0.25, 0.25, 0.25], ["Pd", "4d", 0.75, 0.75, 0.75], ["Al", "4b", 0.5, 0.5, 0.5]], "relaxed_in": "r²SCAN", "starting_structure": "a calculated one from the Alexandria database"}, "values": {"mean_charges_e": {"Mg": 1.61, "Rh": -1.81, "Pd": -1.54, "Al": 1.74}, "mean_basin_volumes_Å3": {"Mg": 4.9, "Rh": 23.2, "Pd": 21.8, "Al": 7.0}}, "ground_state": {"method": "r²SCAN", "program": "our DFT code", "energy_above_hull_meV_per_atom": 78, "magnetic_order": "none"}, "run_times": {"this_property": ["Our DFT code, r²SCAN single point with Bader charges (4 atoms, 16×16×16 k-mesh): 12 s on 4 vCPUs (AMD EPYC)."]}}